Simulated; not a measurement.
{"formula": "Nb2Ru3Si2", "space_group": "R3m", "property": "elastic stiffness", "method": {"name": "r²SCAN, from the stresses under strains of about 1% with the atoms relaxed, at 0 K", "program": "dft", "known_error": "In our tests of r²SCAN on semiconductors and insulators without moments, the bulk modulus was typically 6% from the measured one (167 crystals), and the shear modulus 4%, mostly too high (57). The strained cells have tetrahedra with Blöchl's correction."}, "notes": ["The constants are the independent ones, in Voigt's notation, with x along a and y in the plane of a and b.", "The first three moduli are a polycrystal's, as Hill's means of Reuss's and Voigt's bounds, and they give the sound speeds and the Debye temperature. The hydrostatic bulk modulus is a single crystal's, in the limit of zero pressure. The minimum conductivity is Cahill's estimate of what vibrations alone would carry in the same solid fully disordered, at high temperature, and isn't the crystal's.", "An elastically stable crystal can still have unstable vibrations.", "The remaining notes are on the crystal's structure and ground state.", "In an intermetallic compound, boride, carbide or silicide of a transition metal, the gap in r²SCAN can be too wide as well as too narrow."], "structure": {"cell": {"a": 4.24, "c": 20.675}, "sites": [["Nb", "3a", 0, 0, 0], ["Nb", "3a", 0, 0, 0.4889], ["Ru", "3a", 0, 0, 0.1217], ["Ru", "3a", 0, 0, 0.6185], ["Ru", "3a", 0, 0, 0.871], ["Si", "3a", 0, 0, 0.2504], ["Si", "3a", 0, 0, 0.7412]], "relaxed_in": "r²SCAN", "starting_structure": "a calculated one from the Open Quantum Materials Database"}, "values": {"bulk_modulus_GPa": 237, "shear_modulus_GPa": 103, "young_modulus_GPa": 270, "poisson_ratio": 0.31, "elastically_stable": true, "elastic_constants_GPa": {"C11": 390, "C12": 164, "C13": 165, "C33": 366, "C44": 93.6, "C14": -1.9}, "density_g_per_cm3": 8.44, "hydrostatic_bulk_modulus_GPa": 237, "bulk_modulus_bounds_GPa": [237, 237], "shear_modulus_bounds_GPa": [103, 103], "universal_anisotropy_index": 0.04, "bulk_over_shear_modulus": 2.3, "young_moduli_along_x_y_z_GPa": [289, 289, 267], "linear_compressibilities_along_x_y_z_per_TPa": [1.35, 1.35, 1.51], "longitudinal_sound_speed_km_per_s": 6.66, "transverse_sound_speed_km_per_s": 3.49, "mean_sound_speed_km_per_s": 3.91, "debye_temperature_K": 468, "minimum_lattice_thermal_conductivity_W_per_m_K": 1.2}, "ground_state": {"method": "r²SCAN", "program": "dft", "energy_above_hull_meV_per_atom": 45, "magnetic_order": "none"}, "run_times": {"this_property": ["r²SCAN relaxation in a fixed cell for the elastic constants, 4 runs (7 atoms, 16×16×16 k-mesh, 5 steps): 57 to 75 s each on 16 vCPUs (AMD EPYC), summing to 4.2 min."]}}